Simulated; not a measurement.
{"formula": "Ag2MgGeO4", "space_group": "I-4", "property": "phonon spectrum", "method": {"name": "harmonic phonons by finite displacements in r²SCAN", "program": "The DFT code for the forces and phonopy 4.13 for the dynamical matrices, with our own scripts for the force constants, their interpolation and the sums", "known_error": "In our tests of r²SCAN on insulators without moments, the highest optical frequency at Γ, without any longitudinal shift, was typically 1.3% from the measured one (91 crystals) and the entropy at 298 K 1.2% (62), with nine in ten within about 6 and 4%, but one soft polar mode was 30% too low. Those tests had phonopy's usual interpolation, and not this one, which hasn't been tested against measurement. It's least sure for the softest sound waves, which it can make too stiff or too soft, and so for the displacements, above all in layers, chains or molecules."}, "notes": ["The force constants are from frozen waves at 4 distinct wavevectors, on a superlattice that is at least 10 Å across.", "The LO–TO splitting is from Born charges and ε∞ found by perturbation theory with r²SCAN.", "The optical frequencies at Γ are without the shift of the longitudinal modes.", "The sums over the modes are given whether or not the crystal survives to each temperature, and leave out anharmonicity and thermal expansion.", "An instability between the calculated wavevectors could be missed, as could a weak one to a uniform strain.", "The Debye temperature is that of a Debye spectrum with the same mean frequency, and can lie far from the usual one, which rests on the sound waves.", "Wavevectors q are in the reciprocal axes of the conventional cell.", "The remaining notes are on the crystal's structure and ground state.", "r²SCAN puts Cu's and Ag's filled d levels too high, so such a compound's gap is typically 0.8 to 1.5 eV too narrow, and can close."], "values": {"has_imaginary_modes": false, "highest_frequency_cm-1": 786, "optical_frequencies_at_gamma_cm-1": [45, 50, 50, 70, 134, 134, 229, 229, 306, 306, 310, 335, 337, 403, 475, 475, 479, 731, 737, 737, 771], "highest_longitudinal_frequency_at_gamma_cm-1": 786, "frequencies_at_zone_boundary_cm-1": {"q = (1/2, 0, 1/2)": [20, 40, 57, 65, 78, 83, 114, 124, 181, 193, 220, 269, 289, 318, 331, 352, 412, 465, 487, 527, 735, 742, 766, 782], "q = (1/2, 1/2, 0)": [36, 43, 52, 53, 58, 60, 131, 141, 177, 208, 222, 263, 275, 290, 347, 351, 433, 441, 497, 514, 738, 744, 753, 784], "q = (0, 0, 1)": [43, 48, 48, 55, 64, 64, 146, 146, 182, 220, 220, 251, 295, 295, 326, 361, 454, 473, 490, 490, 737, 737, 772, 786]}, "dispersion_cm-1": {"(ζ, 0, 0)": {"ζ = 0": [0, 0, 0, 45, 50, 50, 70, 134, 146, 229, 237, 306, 310, 322, 335, 337, 403, 475, 479, 532, 731, 737, 771, 786], "ζ = 1/4*": [23, 32, 36, 55, 61, 75, 94, 133, 142, 208, 237, 276, 315, 323, 335, 341, 405, 471, 479, 533, 732, 739, 771, 783], "ζ = 1/2*": [34, 41, 56, 64, 79, 83, 122, 131, 166, 183, 235, 248, 306, 315, 337, 347, 415, 463, 482, 533, 734, 745, 764, 781], "ζ = 3/4*": [39, 50, 58, 59, 65, 73, 129, 148, 184, 200, 228, 248, 294, 298, 334, 356, 434, 463, 487, 517, 736, 743, 765, 784], "ζ = 1": [43, 48, 48, 55, 64, 64, 146, 146, 182, 220, 220, 251, 295, 295, 326, 361, 454, 473, 490, 490, 737, 737, 772, 786]}, "(ζ, ζ, 0)": {"ζ = 0": [0, 0, 0, 45, 50, 50, 70, 134, 146, 229, 237, 306, 310, 322, 335, 337, 403, 475, 479, 532, 731, 737, 771, 786], "ζ = 1/8*": [13, 19, 42, 47, 58, 64, 84, 136, 141, 224, 231, 293, 296, 334, 337, 338, 404, 472, 480, 531, 731, 738, 771, 784], "ζ = 1/4*": [20, 32, 43, 51, 76, 87, 112, 138, 141, 216, 223, 271, 283, 326, 341, 350, 410, 464, 485, 527, 733, 739, 768, 782], "ζ = 3/8*": [30, 41, 48, 56, 67, 72, 128, 141, 165, 209, 226, 254, 277, 307, 345, 352, 422, 452, 492, 519, 736, 741, 759, 783], "ζ = 1/2": [36, 43, 52, 53, 58, 60, 131, 141, 177, 208, 222, 263, 275, 290, 347, 351, 433, 441, 497, 514, 738, 744, 753, 784]}, "(0, 0, ζ)": {"ζ = 0": [0, 0, 0, 47, 50, 50, 88, 134, 134, 229, 229, 306, 306, 334, 337, 384, 403, 475, 475, 482, 737, 737, 771, 783], "ζ = 1/4*": [10, 10, 37, 49, 54, 54, 94, 135, 135, 228, 228, 304, 304, 323, 336, 376, 416, 477, 477, 481, 737, 737, 771, 783], "ζ = 1/2*": [26, 26, 43, 57, 61, 61, 123, 139, 139, 225, 225, 298, 301, 301, 332, 367, 434, 479, 482, 482, 737, 737, 772, 784], "ζ = 3/4*": [41, 41, 43, 57, 64, 64, 144, 144, 161, 222, 222, 268, 297, 297, 328, 363, 448, 475, 488, 488, 737, 737, 772, 785], "ζ = 1": [43, 48, 48, 55, 64, 64, 146, 146, 182, 220, 220, 251, 295, 295, 326, 361, 454, 473, 490, 490, 737, 737, 772, 786]}}, "density_of_states": {"bin_width_cm-1": 40, "percent_of_modes": [6, 18, 3, 7, 4, 7, 4, 8, 9, 0, 4, 4, 6, 2, 0, 0, 0, 0, 9, 7]}, "mean_frequency_cm-1": 318, "mean_frequency_by_element_cm-1": {"Ag": 69, "Mg": 356, "Ge": 287, "O": 442}, "debye_temperature_of_the_mean_frequency_K": 611, "widest_gap_cm-1": 197, "branch_groups": [{"branches": 16, "range_cm-1": [0, 384], "kinetic_energy_percent": {"Ag": 37, "O": 37, "Ge": 14, "Mg": 11}}, {"branches": 4, "range_cm-1": [403, 534], "kinetic_energy_percent": {"O": 64, "Mg": 29}}, {"branches": 2, "range_cm-1": [731, 746], "kinetic_energy_percent": {"O": 83, "Ge": 14}}, {"branches": 1, "range_cm-1": [753, 772], "kinetic_energy_percent": {"O": 86, "Ge": 13}}, {"branches": 1, "range_cm-1": [781, 786], "kinetic_energy_percent": {"O": 93}}], "zero_point_energy_meV_per_atom": 59.2, "vibrational_free_energy_meV_per_atom": {"50 K": 58, "100 K": 54, "200 K": 38, "298 K": 14, "600 K": -97, "1000 K": -300}, "vibrational_entropy_J_per_K_mol_atoms": {"50 K": 4.9, "100 K": 10.6, "200 K": 19.9, "298 K": 27.2, "600 K": 42.4, "1000 K": 54.5}, "isochoric_heat_capacity_J_per_K_mol_atoms": {"50 K": 6.3, "100 K": 10.6, "200 K": 16.5, "298 K": 19.7, "600 K": 23.2, "1000 K": 24.3}, "isochoric_specific_heat_at_298_K_J_per_g_K": 0.418, "mean_on_site_force_constant_N_per_m": {"Ag": 46, "Mg": 215, "Ge": 564, "O": 232}, "rms_displacement_along_one_axis_at_298_K_Å": {"Ag": 0.173, "Mg": 0.11, "Ge": 0.101, "O": 0.122}, "rms_displacement_along_one_axis_at_0_K_Å": {"Ag": 0.055, "Mg": 0.053, "Ge": 0.039, "O": 0.061}, "rms_displacement_by_axis_at_298_K_Å": {"Ag": {"c": 0.22, "perpendicular to c": 0.145}, "Mg": {"c": 0.112, "perpendicular to c": 0.109}, "Ge": {"c": 0.107, "perpendicular to c": 0.098}, "O": {"c": 0.131, "perpendicular to c": 0.118}}}, "structure": {"cell": {"a": 5.054, "c": 8.599}, "sites": [["Ag", "2a", 0, 0, 0], ["Ag", "2c", 0, 0.5, 0.25], ["Mg", "2b", 0, 0, 0.5], ["Ge", "2d", 0, 0.5, 0.75], ["O", "8g", 0.1624, 0.2665, 0.6324]], "relaxed_in": "r²SCAN", "starting_structure": "a calculated one from the Alexandria database"}, "ground_state": {"method": "r²SCAN", "program": "dft", "energy_above_hull_meV_per_atom": 42, "magnetic_order": "none"}, "notes_on_the_results": {"notes": ["For the interpolation, each force constant, apart from the dipoles' part, which is summed by Ewald's method, is shared among its pair's periodic images, with weights that fall as the seventh power of their distance, and the shares are then adjusted to meet Born and Huang's conditions of rotational invariance and zero stress. That leaves the modes at the superlattice's own wavevectors as they were calculated.", "The zone's boundary is listed only where a wave doubles the cell. The softest mode there has 78% of its kinetic energy on Ag, and moves the atoms mostly along c. Ag moves furthest.", "The dispersion's lines are in the reciprocal axes of the conventional cell, and run from Γ up to the wave that doubles the primitive cell. A point with * is interpolated, which is least sure for the lowest branches, and can make a real mode imaginary, or an imaginary one real. At ζ = 0 the longitudinal modes have their shift for that direction."]}, "run_times": {"this_property": ["r²SCAN single point, 34 runs: from 19 s (8 atoms, 8×8×8 k-mesh) to 3.6 min (16 atoms, 256 k-points) on 4 vCPUs, summing to 44 min.", "r²SCAN single point, 25 runs: from 10 s (8 atoms, 8×8×8 k-mesh) to 34 s (16 atoms, 256 k-points) on 16 vCPUs, summing to 8.3 min.", "r²SCAN DFPT permittivity and Born charges with their ground state (8 atoms, 6×6×6 k-mesh, further k-points of its own for the field's response): 2.4 min on 4 vCPUs (Intel Xeon 6975P-C).", "phonopy, phonon spectrum and thermal properties from given force constants (8 atoms): 3 s on 4 vCPUs (AMD EPYC).", "phonopy, phonon spectrum and thermal properties from given force constants (8 atoms): 16 s on 1 vCPU (Intel Xeon).", "phonopy, phonon density of states from given force constants (8 atoms): 7 s on 1 vCPU (Intel Xeon).", "phonopy, phonon dispersion from given force constants (8 atoms): 1 s on 1 vCPU (Intel Xeon).", "Together these used 5.3 vCPU-hours."]}}